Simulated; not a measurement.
{"formula": "Ba2CuRhO6", "space_group": "C2/m", "property": "magnetic ground state among collinear orders", "method": {"name": "r²SCAN", "program": "dft", "known_error": "On oxides and halides that come out as metals without a U in our tests, it told rightly whether a magnet has a net moment or is an antiferromagnet in 25 of 44, and gave moments to 32 of 38 that have no magnetic order. Its competing phases and elements may have used any of our builds. Put on one zero, their energies agreed within 0.13 meV per atom in nine of ten, but about one magnetic run in fifty ended in another state."}, "notes": ["The moments are spins alone, and a site's is that within a sphere whose radius is about 0.4 of its atom's shortest bond. That holds only a third to three quarters of a 4d or 5d ion's spin.", "A label such as Rh1 counts that element's sites, in the structure's order.", "Without a U, r²SCAN can turn an insulating oxide or halide with moments into a metal.", "r²SCAN can give a metal moments that are too large, or that the real one lacks, and can choose the wrong order."], "caution": "Some of these results are doubtful; see the notes after them.", "values": {"magnetic_order": "ferromagnetic", "kind_of_order_is_decided_in_this_method": false, "net_moment_μB_per_formula_unit": 4.0, "magnetisation_T": 0.35, "site_moments_μB": {"Cu": 0.85, "Rh1": 1.14, "Rh2": 0.95, "O4": 0.31, "O2": 0.27, "O3": 0.28, "O1": 0.28}, "spin_polarisation_at_fermi_level_percent": -100, "whole_band_gap_of_the_insulating_spin_eV": 2.33, "list_of_orders": [{"order": "parallel spins", "energy_meV_per_magnetic_atom": 0}, {"order": "spins opposed in none of the Cu–Rh pairs at 2.59 Å, 1/3 at 3.93 Å and 1/3 of the Cu–Cu pairs at 5.37 Å", "energy_meV_per_magnetic_atom": 4.9}, {"order": "spins opposed in all of the Cu–Rh pairs at 2.59 Å, none at 3.93 Å and none of the Cu–Cu pairs at 5.37 Å", "energy_meV_per_magnetic_atom": 15.8}, {"order": "Cu opposed to Rh (spins opposed in all of the Cu–Rh pairs at 2.59 Å, all at 3.93 Å and none of the Cu–Cu pairs at 5.37 Å)", "energy_meV_per_magnetic_atom": 47}]}, "structure": {"cell": {"a": 9.92, "b": 5.727, "c": 9.987, "beta": 109.16}, "sites": [["Ba", "4i", 0.124, 0, 0.3798], ["Ba", "4i", 0.2906, 0, 0.8612], ["Cu", "4i", 0.4058, 0, 0.2239], ["Rh", "2a", 0, 0, 0], ["Rh", "2d", 0, 0.5, 0.5], ["O", "4i", 0.1935, 0, 0.1365], ["O", "4i", 0.3938, 0, 0.6357], ["O", "8j", 0.0572, 0.2422, 0.8912], ["O", "8j", 0.121, 0.2686, 0.6245]], "relaxed_in": "r²SCAN", "starting_structure": "a calculated one from the Alexandria database"}, "ground_state": {"method": "r²SCAN", "program": "dft", "energy_above_hull_meV_per_atom": 32}, "notes_on_the_results": {"notes": ["By their coarse meshes of k-points, the list's energies can be several meV off.", "The polarisation is averaged over about 0.1 eV, and is negative since it favours the minority spin.", "The crystal's relaxation began in space group R-3m with 20 atoms in the primitive cell, and didn't keep that symmetry.", "The magnetic order is undecided, since the lowest states are too close to rank with confidence. One of them has opposed spins and no net moment, and the values are for another. The pairs that O bridges at over 140° are Cu–O–Rh at 3.91 Å (163°) and 3.93 Å (174°).", "This is the lowest state found from 17 collinear starts. The list's distances and energies, per Cu or Rh atom, are from rougher runs with fewer k-points, on the structure to which parallel spins first relaxed. With the two compared states relaxed and with the full k-points, the best other state lies 3.4 meV per Cu or Rh atom higher. The list leaves out further states, from +19.4 up.", "Parallel spins gain 8.9 meV per Cu or Rh atom on leaving the crystal's symmetry, under which the electrons share a degenerate level's orbitals equally. That comes from filling some of those orbitals rather than others, together with the distortion, and mostly from the filling if the atoms hardly move.", "It is a half-metal, with its gap in the majority spin.", "The ground state leaves out spin–orbit coupling, which is strong on Rh, and can change or remove the moments, and with them the order and any gap."]}}